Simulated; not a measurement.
{"formula": "CaInF3", "space_group": "R3m", "property": "phonon spectrum", "method": {"name": "harmonic phonons by finite displacements in r²SCAN", "program": "The DFT code for the forces and phonopy 4.13 for the interpolation, with our own scripts for the force constants and sums", "known_error": "In our tests of r²SCAN on insulators without moments, the highest optical frequency at Γ, without any longitudinal shift, was typically 1.3% from the measured one (91 crystals) and the entropy at 298 K 1.2% (62), with nine in ten within about 6 and 4%, but one soft polar mode was 30% too low."}, "notes": ["The force constants are from frozen waves at 13 distinct wavevectors, on a superlattice that is at least 17 Å across.", "The LO–TO splitting is from Born charges and ε∞ found by perturbation theory with r²SCAN.", "The optical frequencies at Γ are without the shift of the longitudinal modes.", "The sums over the modes are given whether or not the crystal survives to each temperature, and leave out anharmonicity and thermal expansion.", "An instability between the calculated wavevectors could be missed, as could a weak one to a uniform strain.", "The Debye temperature is that of a Debye spectrum with the same mean frequency, and can lie far from the usual one, which rests on the sound waves.", "The dispersion's lines are in the reciprocal axes of the conventional cell, and run from Γ up to the wave that doubles the primitive cell. A point with * is interpolated, which is least sure for the lowest branches, and can make a real mode imaginary. At ζ = 0 the longitudinal modes have their shift for that direction.", "Wavevectors q are in the reciprocal axes of the conventional cell.", "The remaining notes are on the crystal's structure and ground state.", "The gap of a halide in r²SCAN is typically 25 to 35% too narrow, by our tests."], "structure": {"cell": {"a": 6.429, "c": 7.362}, "sites": [["Ca", "3a", 0, 0, 0], ["In", "3a", 0, 0, 0.4591], ["F", "9b", 0.188, 0.812, 0.8898]], "relaxed_in": "r²SCAN", "starting_structure": "a calculated one from the Alexandria database"}, "values": {"has_imaginary_modes": false, "highest_frequency_cm-1": 437, "optical_frequencies_at_gamma_cm-1": [100, 100, 124, 166, 170, 170, 192, 192, 203, 362, 362, 370], "highest_longitudinal_frequency_at_gamma_cm-1": 437, "frequencies_at_zone_boundary_cm-1": {"q = (0, 1/2, 1)": [47, 62, 77, 78, 123, 139, 167, 183, 189, 253, 263, 270, 332, 357, 416], "q = (1/2, 0, 1/2)": [50, 57, 69, 98, 104, 120, 173, 179, 182, 203, 219, 343, 358, 362, 395], "q = (0, 0, 3/2)": [51, 51, 66, 84, 146, 146, 166, 166, 219, 253, 253, 261, 332, 332, 429]}, "dispersion_cm-1": {"(ζ, 0, 0)": {"ζ = 0": [0, 0, 0, 100, 111, 124, 166, 170, 183, 192, 203, 251, 362, 370, 437], "ζ = 3/8*": [41, 48, 64, 95, 130, 132, 174, 175, 186, 192, 214, 275, 355, 359, 431], "ζ = 3/4": [54, 54, 77, 86, 136, 136, 183, 185, 203, 210, 240, 287, 338, 350, 425], "ζ = 9/8*": [50, 55, 80, 84, 133, 135, 185, 187, 204, 235, 238, 276, 339, 347, 426], "ζ = 3/2": [47, 62, 77, 78, 123, 139, 167, 183, 189, 253, 263, 270, 332, 357, 416]}, "(ζ, ζ, 0)": {"ζ = 0": [0, 0, 0, 100, 111, 124, 166, 170, 183, 192, 203, 251, 362, 370, 437], "ζ = 1/6*": [34, 39, 58, 96, 126, 127, 168, 176, 183, 192, 208, 267, 357, 364, 433], "ζ = 1/4": [46, 54, 65, 92, 125, 140, 168, 186, 187, 195, 219, 277, 348, 362, 428], "ζ = 1/3*": [51, 62, 68, 87, 123, 141, 168, 184, 191, 215, 238, 282, 340, 360, 422], "ζ = 1/2": [47, 62, 77, 78, 123, 139, 167, 183, 189, 253, 263, 270, 332, 357, 416]}, "(0, 0, ζ)": {"ζ = 0": [0, 0, 0, 100, 100, 124, 168, 170, 170, 192, 192, 321, 362, 362, 423], "ζ = 3/8*": [35, 35, 53, 109, 109, 116, 173, 178, 178, 198, 198, 326, 359, 359, 419], "ζ = 3/4": [51, 51, 77, 100, 125, 125, 188, 188, 199, 210, 210, 307, 350, 350, 421], "ζ = 9/8*": [52, 52, 77, 82, 137, 137, 181, 181, 237, 237, 237, 256, 339, 339, 429], "ζ = 3/2": [51, 51, 66, 84, 146, 146, 166, 166, 219, 253, 253, 261, 332, 332, 429]}}, "density_of_states": {"bin_width_cm-1": 25, "percent_of_modes": [0, 6, 13, 8, 5, 9, 5, 16, 7, 5, 2, 3, 2, 6, 7, 0, 4, 2]}, "mean_frequency_cm-1": 195, "mean_frequency_by_element_cm-1": {"Ca": 229, "In": 81, "F": 222}, "debye_temperature_of_the_mean_frequency_K": 374, "widest_gap_cm-1": 23, "branch_groups": [{"branches": 6, "range_cm-1": [0, 149], "kinetic_energy_percent": {"F": 46, "In": 44}}, {"branches": 8, "range_cm-1": [166, 372], "kinetic_energy_percent": {"F": 67, "Ca": 29}}, {"branches": 1, "range_cm-1": [395, 437], "kinetic_energy_percent": {"F": 84, "Ca": 16}}], "zero_point_energy_meV_per_atom": 36.2, "vibrational_free_energy_meV_per_atom": {"50 K": 36, "100 K": 31, "200 K": 13, "298 K": -16, "600 K": -147, "1000 K": -379}, "vibrational_entropy_J_per_K_mol_atoms": {"50 K": 4.3, "100 K": 11.6, "200 K": 23.9, "298 K": 32.6, "600 K": 49.2, "1000 K": 61.7}, "isochoric_heat_capacity_J_per_K_mol_atoms": {"50 K": 7.2, "100 K": 14.2, "200 K": 20.6, "298 K": 22.8, "600 K": 24.4, "1000 K": 24.7}, "isochoric_specific_heat_at_298_K_J_per_g_K": 0.537, "mean_on_site_force_constant_N_per_m": {"Ca": 144, "In": 64, "F": 68}, "rms_displacement_along_one_axis_at_298_K_Å": {"Ca": 0.102, "In": 0.138, "F": 0.146}, "rms_displacement_along_one_axis_at_0_K_Å": {"Ca": 0.049, "In": 0.049, "F": 0.073}, "rms_displacement_by_axis_at_298_K_Å": {"Ca": {"c": 0.111, "perpendicular to c": 0.098}, "In": {"c": 0.117, "perpendicular to c": 0.147}, "F": {"c": 0.137, "perpendicular to c": 0.149}}}, "ground_state": {"method": "r²SCAN", "program": "dft", "energy_above_hull_meV_per_atom": 104, "magnetic_order": "none"}, "notes_on_the_results": {"notes": ["The zone's boundary is listed only where a wave doubles the cell. The softest mode there has 86% of its kinetic energy on In and 11% on F, and moves the atoms mostly perpendicular to c. In moves furthest."]}, "run_times": {"this_property": ["r²SCAN single point, 111 runs: from 7 s (5 atoms, 128 k-points) to 34 s (20 atoms, 32 k-points) on 4 vCPUs, summing to 38 min.", "r²SCAN DFPT permittivity and Born charges with their ground state (5 atoms, 108 k-points, further k-points of its own for the field's response): 12 s on 4 vCPUs (AMD EPYC).", "phonopy, phonon spectrum and thermal properties from given force constants (5 atoms): 2 s on 4 vCPUs (AMD EPYC).", "phonopy, phonon density of states from given force constants (5 atoms): 1 s on 4 vCPUs (AMD EPYC).", "phonopy, phonon dispersion from given force constants (5 atoms): 1 s on 4 vCPUs (AMD EPYC).", "Together these used 2.5 vCPU-hours."]}}